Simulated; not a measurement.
{"formula": "RbAu3Ga2", "space_group": "Pnma", "property": "Bader charges", "method": {"name": "r²SCAN, with Bader's analysis of the density", "program": "our DFT code", "known_error": "In our tests on over 100 crystals, our DFT code's and VASP's mean charges of an element differed by 0.01 e in the median, and by about 0.3 e at most, in perchlorates, where our DFT code's match a calculation with all the electrons."}, "notes": ["Sites are numbered by element in the order of the structure's list, and are given only where an element's atoms differ by 0.05 e or more.", "A Bader charge is not an oxidation state: in a salt it's usually smaller, and in an alloy it also counts how the atoms share the space.", "Our own script averages the atoms' charges, and gives any maximum of the density on a bond between two like atoms of a non-metal or metalloid to those atoms.", "Electrons between the atoms, as in an electride, count as an atom's unless the density has a maximum there.", "The values leave out spin–orbit coupling."], "structure": {"cell": {"a": 13.419, "b": 5.64, "c": 7.043}, "sites": [["Rb", "4c", 0.0727, 0.25, 0.0992], ["Au", "4c", 0.2853, 0.25, 0.3905], ["Au", "4c", 0.29, 0.25, 0.7991], ["Au", "4c", 0.4952, 0.25, 0.923], ["Ga", "8d", 0.1541, 0.5026, 0.6033]], "relaxed_in": "r²SCAN", "starting_structure": "a measured one from the Crystallography Open Database"}, "values": {"mean_charges_e": {"Rb": 0.78, "Au": -0.65, "Ga": 0.58}, "charges_of_unlike_sites_e": {"Au1": -0.69, "Au2": -0.58, "Au3": -0.67}, "mean_basin_volumes_Å3": {"Rb": 25.8, "Au": 26.0, "Ga": 14.7}}, "ground_state": {"method": "r²SCAN", "program": "our DFT code", "energy_above_hull_meV_per_atom": 0, "magnetic_order": "none"}, "run_times": {"this_property": ["Our DFT code, r²SCAN single point with Bader charges (24 atoms, 168 k-points): 37 s on 16 vCPUs (AMD EPYC)."]}}